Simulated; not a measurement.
{"formula": "W2MoSe6", "space_group": "P-6m2", "property": "point defect", "of": {"defect": "Mo vacancy"}, "method": {"name": "r²SCAN+rVV10 supercell at one k-point, searched from several starting structures in PBEsol, corrected for its size, and set against HSE06's band edges", "program": "VASP 6.6.1, with our DFT code for the band edges and the permittivity, and pydefect 0.10.1 for the correction"}, "notes": ["Charges from +2 to −4 were calculated, in a supercell of 81 atoms whose images lie 9.9 Å apart. There, at one mean-value k-point, away from Γ, VASP relaxed 43 defect structures with PBEsol, and then, with r²SCAN+rVV10, the best at each charge that the defect held. A relaxation stops, often at its first step in the second functional, once it is predicted to gain under 4 meV more in the first or 8 meV in the second, and that gain is counted. One that runs out of steps may have up to 50 meV left. The size correction (after Kumagai and Oba) uses a static permittivity of 5.6 to 14.7 by axis.", "The remaining notes are on the crystal's structure and ground state.", "The gap in r²SCAN+rVV10 is typically 20 to 30% too narrow, by our tests."], "structure": {"cell": {"a": 3.301, "c": 20.302}, "sites": [["W", "2g", 0, 0, 0.3232], ["Mo", "1c", "1/3", "2/3", 0], ["Se", "2g", 0, 0, 0.0817], ["Se", "2h", "1/3", "2/3", 0.2412], ["Se", "2h", "1/3", "2/3", 0.4052]], "relaxed_in": "r²SCAN+rVV10", "starting_structure": "a calculated one from the Alexandria database"}, "values": {"host_band_gap_eV": 1.53, "stable_charges": [1, 0, -1, -2, -3, -4], "transition_levels": [{"charges": "+1/0", "above_valence_band_eV": 0.08, "below_conduction_band_eV": 1.46}, {"charges": "0/-1", "above_valence_band_eV": 0.39, "below_conduction_band_eV": 1.14}, {"charges": "-1/-2", "above_valence_band_eV": 0.88, "below_conduction_band_eV": 0.65}, {"charges": "-2/-3", "above_valence_band_eV": 1.01, "below_conduction_band_eV": 0.52}, {"charges": "-3/-4", "above_valence_band_eV": 1.38, "below_conduction_band_eV": 0.16}], "formation_energy_with_fermi_level_at_valence_band_top_eV": {"+2": 4.07, "+1": 3.59, "0": 3.67, "-1": 4.06, "-2": 4.94, "-3": 5.95, "-4": 7.32}, "formation_energy_with_fermi_level_in_mid_gap_eV": 3.29, "growth_for_these_energies": {"favours_the_defect": "most", "chemical_potentials_from_elements_at_0_K_eV": {"Mo": -2.27}, "in_equilibrium_with": ["the phases into which the crystal would decompose, in its place", "elemental Se", "solid W₃MoSe₈ from the Materials Project", "solid WMoSe₄ from the Materials Project"]}, "opposite_growth": {"chemical_potentials_from_elements_at_0_K_eV": {"Mo": -0.42}, "in_equilibrium_with": ["the phases into which the crystal would decompose, in its place", "elemental W", "solid W₃MoSe₈ from the Materials Project", "solid WMoSe₄ from the Materials Project"], "adds_to_formation_energy_eV": 1.84}, "unpaired_electrons": {"+1": null, "0": null, "-1": 3, "-2": null, "-3": null, "-4": null}, "capture_of_a_carrier": {"charge_before": -2, "captures": "hole", "zero_phonon_line_eV": 0.88, "relaxation_energy_eV": 0.09, "mean_phonon_energy_meV": 22, "huang_rhys_factor": 4.0, "classical_barrier_to_nonradiative_capture_eV": 1.84, "emission_peak_if_radiative_eV": 0.79, "emission_width_at_300_K_eV": 0.16}}, "ground_state": {"method": "r²SCAN+rVV10", "program": "our DFT code", "energy_above_hull_meV_per_atom": 11, "magnetic_order": "none"}, "notes_on_the_results": {"notes": ["Aligned by the mean electrostatic potential, HSE06's valence-band top lies 0.20 eV below r²SCAN+rVV10's, and its conduction-band bottom 0.21 eV above r²SCAN+rVV10's, whose gap is 1.13 eV with the supercell's settings. These values leave out spin–orbit coupling, which narrows the ground state's gap by 0.08 eV. Unless it is said below, a deep level stays put while those edges move, so its depth changes by that edge's shift.", "At a charge of −4 the electron has a wide orbital made of the band's own states, so that electron's energy is counted from the conduction-band bottom, and moves with it from r²SCAN to HSE06.", "At a charge of −4, with two unpaired electrons and 73% of the atoms' spin on four Mo, its 6 nearest Se (at first 2.53 Å away) move about 0.05 Å inwards. At a charge of −3, with three unpaired electrons and 83% of the atoms' spin on six Mo, its 6 nearest Se (at first 2.53 Å away) move by under 0.05 Å on average. At a charge of −2, with four unpaired electrons and 82% of the atoms' spin on six Mo and two Se, its 6 nearest Se (at first 2.53 Å away) move about 0.05 Å inwards. At a charge of −1, with three unpaired electrons and 75% of the atoms' spin on four Mo and two Se, its 6 nearest Se (at first 2.53 Å away) move by up to 0.2 Å inwards. At a charge of 0, with two unpaired electrons and 77% of the atoms' spin on four Mo, its 6 nearest Se (at first 2.53 Å away) move by up to 0.3 Å inwards.", "At a charge of +2 it or the atoms near it can rearrange, but the best such structure that was found misses being stable by 0.48 eV where it comes nearest: one Se atom nearby moves 1.3 Å towards the site, and then has 1 Se at 2.39 Å and 2 Mo at 2.50 to 2.54 Å.", "These energies put the crystal 9 meV per atom above its competing phases of other formulas, which is within the functional's error, so it is taken as level with them, which narrows the chemical potentials' range or fixes them.", "At a charge of −2 the defect can capture a hole from the valence-band top, which frees 0.88 eV. The atoms then move, by 2.8 amu^½ Å in mass-weighted distance, and give 0.09 eV to phonons, so the emission peaks at 0.79 eV. By the forces that set off that motion, the phonons' mean energy is 22 meV, and so the Huang–Rhys factor is 4.0. That makes the band 0.10 eV wide at half its height in the cold, and 0.16 eV at 300 K. The two states' parabolas cross 1.8 eV up, which is the classical barrier to capture without light. Any error in HSE06's gap passes into these energies. Stiff modes rule the phonons' mean energy, so the Huang–Rhys factor is a lower bound. In our tests in GaN, this method's emission peaks were 0.15 to 0.9 eV too low.", "At a charge of −2 or above, the vacancy's holes can bond the anions around it in many ways. So further starting structures brought those anions together, or moved one towards the empty site. The most promising new structures, if any, were also relaxed in r²SCAN+rVV10, and count where it finds them clearly lower. A still lower one isn't ruled out. The spin isn't settled, since with one unpaired electron the charge of +1 lies only about 0.06 eV higher than with three; and with no unpaired electrons the charge of 0 lies only about 0.02 eV higher than with two; and with two unpaired electrons the charge of −2 lies only about 0.04 eV higher than with four; and with one unpaired electron the charge of −3 lies only about 0.03 eV higher than with three; and with no unpaired electrons the charge of −4 lies only about 0.10 eV higher than with two. That near the conduction-band bottom, and at so high a charge, (−3/−4) may not lie in the gap at all, given the error of the correction for the cell's size.", "The level (+1/0) lies inside r²SCAN's own valence band, and would leave the gap if it moved with that edge to HSE06's. The level (+1/0) lies so near the valence-band top that the charge +1 may not be stable. The charge −2 is stable by only 0.06 eV, which is within this method's error, so it may not be stable at all. Its structure at a charge of +1 isn't described here, and may differ by bonds that are broken or made. Each charge's spin was chosen at a k-point that splits degenerate levels, and in PBEsol unless another came close there, so a higher one may be the true one. Only the nearest neighbours are listed, so longer bonds may be left out.", "The remaining notes are on the crystal's structure and ground state.", "The crystal lies 11 meV per atom above another structure of this formula, one from our own calculations in space group Cmcm."], "on_the_method": {"known_error": "This sort of defect wasn't checked systematically, but donors' levels deeper than 0.1 eV were 0.4 eV from measured ones on average, and anion vacancies' 0.6 eV; formation energies were 0.5 eV off for Schottky and Frenkel pairs, nearly all in halides, and a like calculation of neutral oxygen vacancies was 0.8 eV off."}}, "run_times": {"this_property": ["Our DFT code, r²SCAN single point, 2 runs (9 atoms): 13 s (98 k-points) and 17 s (242 k-points) on 4 vCPUs (AMD EPYC).", "Our DFT code, r²SCAN single point with band energies, 2 runs (9 atoms, 98 k-points): 18 s (bands at 23 k-points) and 23 s (bands at 47 k-points) on 4 vCPUs (AMD EPYC).", "Our DFT code, HSE06 single point with band energies (9 atoms, 128 k-points, bands at 3 k-points): 95 s on 16 vCPUs (Intel Xeon).", "Our DFT code, r²SCAN single point with band energies (9 atoms, 162 k-points, bands at 4 k-points): 18 s on 4 vCPUs (Intel Xeon).", "Our DFT code, r²SCAN DFPT Γ-point phonons, permittivity and Born charges with their ground state (9 atoms, 200 k-points, further k-points of its own for the field's response): 99 s on 16 vCPUs (Intel Xeon).", "pydefect, finite-size charge corrections, 49 runs: 2 to 5 s each on 4 vCPUs, summing to 2.1 min.", "Its runs, timed or not, include those on the perfect crystal, and any on an element, but not those behind its hull of competing phases."]}}